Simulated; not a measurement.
{"material": "amorphous Ta₉₄Hf₆ oxide", "family": "amorphous high-κ oxides", "design": {"base": "Ta", "second": "Hf", "second_percent": 6, "third": null, "third_percent": 0, "fourth": null, "fourth_percent": 0, "nitrogen": 0}, "nominal_atomic_percent": {"Hf": 1.73, "O": 71.18, "Ta": 27.09}, "method": "One cell of this glass, which learned potentials quenched from the melt and DFT then relaxed. One cell's values scatter about the glass's. Springs kept the hot anions from pairing. So fast a quench leaves more disorder than a real glass has, and the composition may really crystallise or unmix. VASP then calculated the cells in r²SCAN+rVV10 at one k-point, without spin. A learned potential proposes how the ions follow a strain or a field, and directions in which it slides are pinned. That can leave one cell's modulus a fifth too high. The moduli are Voigt's averages, an upper bound. Neighbours are counted within 1.32 times the cation's usual distance to its three nearest anions, and their means are over the cations. The mean bond length averages each kind of bond's median. The formation energy is from the elements' crystals and molecules, with no correction. The electrons' responses are plain r²SCAN's. The spectrum is of independent electrons on a finer mesh, with the empty bands raised by HSE06's shift. Tauc's line is fitted where α is 30,000 to 200,000 per cm, and no gap is given where it ends well below the cells' lowest transitions. The index is at 633 nm, from ε∞ in a finite field, with that spectrum's dispersion.", "check_against_measurements": {"summary": "Against measurements on dense films and bulk glasses of oxides and oxynitrides, this method's mean error, and its root-mean-square error in a change, were: density 1% low and 5% (45 cases); Young's modulus 18% low and 21% (29 cases); index 1% high and 3% (34 cases); dielectric constant κ 3% low and 37% (76 cases); Tauc gap 13% low and 23% (31 cases, and 1 with no value). Over amorphous materials of all sorts, they were 1% high and 2% for 50 bond lengths, and 1% high and 13% for 53 coordination numbers. No formation energy or thermal conductivity was compared.", "properties": {"density": {"bar": "met", "least_change_taken_as_resolved": "12%"}, "Young's modulus": {"bar": "missed, with an error in a change of 21% (23% among films), against a bar of 11% and 64% for predicting no change", "least_change_taken_as_resolved": "26%"}, "refractive index": {"bar": "missed, with an error in a change of 4.1% among films, against a bar of 3.5% and 19% for predicting no change", "least_change_taken_as_resolved": "7%"}, "dielectric constant κ": {"bar": "missed, with an error in a change of 37% (45% among films), against a bar of 15% and 90% for predicting no change", "least_change_taken_as_resolved": "57%"}, "Tauc gap": {"bar": "missed, with an error in a change of 23%, against a bar of 9% and 39% for predicting no change", "least_change_taken_as_resolved": "26%"}, "mean bond length": {"bar": "missed, with an error in a change of 2.7% among films, against a bar of 2% and 22% for predicting no change", "least_change_taken_as_resolved": "4%"}, "mean coordination number": {"bar": "missed, with an error in a change of 13% (15% among films), against a bar of 10% and 69% for predicting no change", "least_change_taken_as_resolved": "17%"}}}, "atoms_in_the_cell": {"Hf": 1, "O": 72, "Ta": 28}, "density_g_per_cm3": 7.521, "youngs_modulus_gpa": 104.558, "mean_coordination": 5.828, "mean_bond_length_angstrom": 1.977, "formation_energy_ev_per_atom": -3.039, "bulk_modulus_gpa": 75.53, "shear_modulus_gpa": 41.188, "failures": [], "structure_from_the_learned_potential": {"cubic_cell_side_angstrom": 11.256, "positions_angstrom": {"Hf": [[8.951, 6.003, 10.234]], "O": [[0.482, 6.448, 6.678], [3.306, 5.364, 3.946], [10.266, 0.805, 0.388], [7.65, 4.449, 9.887], [3.285, 10.058, 7.82], [10.781, 6.829, 9.458], [8.065, 3.265, 4.435], [5.498, 5.563, 10.74], [6.816, 1.426, 6.015], [6.005, 2.325, 0.15], [8.496, 3.043, 0.892], [9.55, 0.797, 5.199], [0.979, 2.754, 11.034], [9.183, 1.036, 2.817], [3.103, 1.366, 0.473], [9.595, 7.312, 0.443], [6.273, 8.974, 6.574], [9.56, 10.938, 7.734], [10.279, 4.587, 10.722], [1.455, 8.248, 9.753], [9.543, 5.055, 5.968], [4.821, 10.884, 2.016], [6.52, 1.637, 2.893], [2.826, 7.555, 7.823], [7.921, 7.203, 8.909], [3.902, 3.839, 7.612], [2.1, 5.222, 9.011], [0.945, 3.961, 7.026], [5.149, 0.14, 10.791], [2.078, 4.51, 1.759], [3.976, 3.603, 10.322], [4.134, 8.892, 0.053], [2.983, 1.534, 8.836], [9.029, 10.141, 10.62], [7.952, 5.687, 0.865], [2.143, 10.132, 1.823], [6.954, 7.985, 3.586], [2.084, 8.14, 3.457], [5.364, 8.496, 8.948], [7.665, 10.941, 1.243], [5.676, 2.03, 8.569], [0.68, 9.982, 7.294], [3.869, 6.643, 1.859], [2.204, 2.901, 5.183], [3.741, 2.633, 2.707], [2.713, 10.434, 10.114], [9.128, 9.218, 5.674], [0.252, 9.158, 4.882], [9.078, 8.917, 2.339], [1.087, 1.308, 7.342], [5.698, 4.432, 1.788], [11.133, 2.688, 1.978], [6.048, 5.3, 4.283], [5.323, 5.971, 8.035], [8.568, 6.028, 3.503], [11.116, 10.821, 2.767], [0.636, 0.308, 4.973], [11.128, 9.481, 0.634], [10.922, 3.12, 4.648], [7.416, 6.772, 6.129], [3.84, 1.496, 6.323], [7.183, 10.722, 4.348], [6.551, 7.776, 1.056], [1.64, 1.524, 3.076], [6.731, 4.105, 6.546], [0.36, 11.105, 9.639], [3.047, 10.979, 4.306], [4.93, 2.935, 4.769], [0.646, 5.71, 3.976], [9.574, 2.058, 9.649], [3.615, 6.851, 10.146], [1.132, 6.9, 1.161]], "Ta": [[3.304, 1.634, 4.347], [6.51, 7.407, 7.764], [1.207, 6.721, 8.349], [4.069, 5.167, 9.261], [3.429, 10.678, 0.673], [4.75, 4.328, 3.382], [3.521, 8.755, 9.216], [10.573, 10.456, 6.051], [9.636, 10.589, 1.382], [7.016, 4.072, 0.34], [4.89, 7.135, 0.456], [0.051, 4.811, 5.555], [8.113, 7.315, 2.132], [10.285, 2.828, 0.044], [0.138, 7.834, 11.184], [7.376, 9.044, 5.064], [1.791, 11.113, 8.385], [4.498, 1.787, 10.01], [10.901, 1.499, 3.681], [5.621, 2.662, 6.719], [1.447, 10.025, 3.704], [6.189, 0.705, 1.304], [2.044, 6.366, 2.838], [2.359, 2.704, 7.116], [9.799, 0.161, 9.53], [7.792, 5.137, 5.07], [1.844, 2.729, 1.461], [7.823, 1.384, 4.339]]}}, "structure_relaxed_by_dft": {"cubic_cell_side_angstrom": 11.22, "positions_angstrom": {"Hf": [[8.954, 5.99, 10.197]], "O": [[0.515, 6.442, 6.602], [3.153, 5.38, 4.118], [10.268, 0.791, 0.342], [7.663, 4.452, 9.812], [3.323, 9.976, 7.798], [10.771, 6.836, 9.417], [8.013, 3.265, 4.422], [5.483, 5.496, 10.721], [6.745, 1.468, 5.982], [5.993, 2.31, 0.095], [8.497, 3.011, 0.875], [9.524, 0.781, 5.177], [1.016, 2.756, 10.965], [9.14, 1.032, 2.797], [3.11, 1.345, 0.477], [9.635, 7.255, 0.488], [6.243, 8.992, 6.628], [9.577, 10.887, 7.719], [10.292, 4.594, 10.686], [1.487, 8.235, 9.7], [9.442, 5.083, 5.968], [4.824, 10.847, 2.019], [6.472, 1.618, 2.918], [2.899, 7.461, 7.825], [7.956, 7.196, 8.852], [3.844, 3.85, 7.561], [2.052, 5.187, 8.963], [0.818, 3.93, 7.008], [5.14, 0.116, 10.75], [2.046, 4.517, 1.823], [3.926, 3.579, 10.288], [4.059, 8.785, 0.152], [2.936, 1.529, 8.791], [9.05, 10.045, 10.601], [7.941, 5.674, 0.836], [2.132, 10.099, 1.832], [6.93, 7.977, 3.539], [2.155, 8.133, 3.501], [5.387, 8.427, 9.033], [7.664, 10.957, 1.176], [5.615, 2.053, 8.513], [0.713, 9.885, 7.252], [4.012, 6.33, 2.01], [2.129, 2.911, 5.168], [3.72, 2.7, 2.662], [2.756, 10.4, 10.075], [9.086, 9.172, 5.686], [0.219, 9.133, 4.809], [9.052, 8.911, 2.313], [1.053, 1.262, 7.297], [5.772, 4.336, 1.799], [11.107, 2.653, 1.935], [5.962, 5.356, 4.222], [5.336, 5.934, 8.048], [8.525, 5.991, 3.467], [11.1, 10.824, 2.746], [0.655, 0.316, 4.956], [11.137, 9.447, 0.661], [10.845, 3.149, 4.594], [7.343, 6.816, 6.054], [3.796, 1.531, 6.294], [7.172, 10.668, 4.381], [6.522, 7.72, 1.017], [1.649, 1.538, 3.065], [6.657, 4.149, 6.496], [0.397, 11.011, 9.601], [3.073, 10.981, 4.296], [4.832, 3.059, 4.734], [0.49, 5.774, 3.912], [9.568, 2.054, 9.581], [3.587, 6.784, 10.175], [1.269, 6.939, 1.158]], "Ta": [[3.29, 1.691, 4.323], [6.504, 7.39, 7.759], [1.208, 6.721, 8.293], [4.023, 5.137, 9.206], [3.442, 10.613, 0.685], [4.631, 4.471, 3.286], [3.537, 8.694, 9.231], [10.556, 10.411, 6.024], [9.623, 10.553, 1.378], [7.024, 4.045, 0.311], [4.863, 7.015, 0.511], [11.19, 4.829, 5.517], [8.096, 7.285, 2.114], [10.282, 2.817, 0.006], [0.193, 7.813, 11.162], [7.334, 8.959, 5.094], [1.816, 11.037, 8.339], [4.463, 1.765, 9.964], [10.863, 1.498, 3.656], [5.523, 2.702, 6.658], [1.483, 10.016, 3.697], [6.179, 0.729, 1.289], [1.999, 6.35, 2.92], [2.261, 2.713, 7.096], [9.799, 0.142, 9.52], [7.699, 5.091, 5.024], [1.859, 2.734, 1.449], [7.778, 1.343, 4.335]]}}, "run_times": ["melt and quench on the learned potential PET-MAD-S 1.6 (with VASP's single points, to correct its pressure), 6 runs (97 to 101 atoms): 2,884 to 8,053 s each on 4 vCPUs (AMD EPYC, Intel Xeon).", "r²SCAN+rVV10 relaxation in VASP, 6 runs (97 to 101 atoms): 621 to 2,046 s each on 16 vCPUs (AMD EPYC, Intel Xeon).", "r²SCAN response to a field in VASP, 4 runs (97 to 101 atoms): 1,898 to 3,683 s each on 16 vCPUs (AMD EPYC).", "r²SCAN+rVV10 force constants in VASP, 4 runs (97 to 101 atoms): 384 to 795 s each on 16 vCPUs (AMD EPYC).", "r²SCAN+rVV10 elastic constants in VASP, with no result: 801 s on 16 vCPUs (Intel Xeon).", "HSE06 levels in VASP, 4 runs (97 to 101 atoms): 240 to 319 s each on 16 vCPUs (AMD EPYC, Intel Xeon).", "r²SCAN optical spectrum in VASP, 4 runs (97 to 101 atoms): 452 to 1,069 s each on 16 vCPUs (AMD EPYC, Intel Xeon).", "r²SCAN+rVV10 elastic constants in VASP, 5 runs (97 to 101 atoms): 909 to 1,598 s each on 16 vCPUs (AMD EPYC)."]}